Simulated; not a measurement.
{"formula": "SrPdSb", "space_group": "P-6m2", "property": "relaxed structure and formation energy", "method": {"name": "r²SCAN+rVV10", "program": "dft", "known_error": "On compounds with a large volume per atom in our tests, it missed measured formation enthalpies by 0.06 eV per atom and volumes by 1.7% on average. Its competing phases and elements may have used one too. Put on one zero, their energies agreed within 0.13 meV per atom in nine of ten, but about one magnetic run in fifty ended in another state."}, "notes": ["A learned potential took the relaxation's first steps, and DFT finished it. No distortion of lower symmetry was looked for, except any that an order of spins or orbitals brings, so the crystal may be unstable against one.", "The values with spin–orbit coupling rest on a further run, with no atom moved. All the others leave it out.", "The hull is built from a list of measured and predicted phases of these elements, in the same method. Most of those were relaxed by a learned potential and then loosely by DFT, which in a few left the potential's cell as it was.", "In our tests the cohesive energies of 22 transition metals missed by 0.4 eV per atom on average, and a compound carries its elements' errors in proportion.", "The states at the Fermi level are averaged over about 0.1 eV.", "The formation energy is relative to fcc Sr (ferromagnetic in r²SCAN+rVV10, unlike the real metal; the moments lower that metal by about 8 meV per Sr atom), fcc Pd (ferromagnetic in r²SCAN+rVV10, unlike the real metal; the moments lower that metal by about 10 meV per Pd atom) and rhombohedral Sb."], "caution": "Some of these results are doubtful; see the notes after them.", "values": {"formation_energy_eV_per_atom": -1.0, "energy_above_hull_meV_per_atom": 0, "cohesive_energy_eV_per_atom": 4.06, "band_gap_eV": 0.0, "states_at_fermi_level_per_eV_per_atom": 0.49, "unenhanced_sommerfeld_coefficient_mJ_per_K2_per_mol_of_atoms": 1.15, "density_g_per_cm3": 6.53, "volume_Å3_per_atom": 26.77, "magnetic_order": "none", "formation_energy_with_spin_orbit_eV_per_atom": -0.997, "band_gap_with_spin_orbit_eV": 0.0, "states_at_fermi_level_with_spin_orbit_per_eV_per_atom": 0.49, "dimensions_of_bonding": 3, "is_polar": false, "nearest_neighbours_Å": {"Pd–Sb": 2.62, "Sr–Pd": 3.45}, "neighbours": {"Sr": "6 Pd at 3.45 Å and 6 Sb at 3.45 Å", "Pd": "3 Sb at 2.62 Å and 6 Sr at 3.45 Å", "Sb": "3 Pd at 2.62 Å and 6 Sr at 3.45 Å"}, "lowest_mixture_of_other_formulas": [{"formula": "Sr3Pd4Sb4", "space_group": "Immm", "share_of_atoms": 0.524, "formation_energy_eV_per_atom": -0.922, "structure_is_from": "Alexandria"}, {"formula": "Sr3PdSb2", "space_group": "Pnma", "share_of_atoms": 0.286, "formation_energy_eV_per_atom": -1.148, "structure_is_from": "Alexandria"}, {"formula": "SrPd2Sb", "space_group": "Pna2_1", "share_of_atoms": 0.191, "formation_energy_eV_per_atom": -0.847, "structure_is_by_analogy": true}], "energy_above_that_mixture_meV_per_atom": -27}, "structure": {"cell": {"a": 4.535, "c": 4.508}, "sites": [["Sr", "1a", 0, 0, 0], ["Pd", "1d", "1/3", "2/3", 0.5], ["Sb", "1f", "2/3", "1/3", 0.5]], "relaxed_in": "r²SCAN+rVV10", "before_relaxation": {"source": "a calculated one, made by putting other elements into a structure from the Materials Project or the Crystallography Open Database and relaxing it with the learned potential PET-OMat", "space_group": "P-6m2", "cell": {"a": 4.572, "c": 4.641}, "sites": [["Sr", "1a", 0, 0, 0], ["Pd", "1d", "1/3", "2/3", 0.5], ["Sb", "1f", "2/3", "1/3", 0.5]]}}, "notes_on_the_results": {"notes": ["Another structure of this formula, one built by analogy with a form of SrPdAs, in space group P6_3/mmc, lies 4 meV per atom above the crystal, which counts as a tie, and has nearly the same volume.", "The relaxed crystal is itself among the listed phases, one built by analogy with a form of SrPtSb.", "No lower state came from starting with parallel spins."]}, "run_times": {"relaxation_and_ground_state": ["The learned potential PET-MAD, first guess at the structure, which DFT may not use (3 atoms): 16 s on 4 vCPUs (AMD EPYC).", "r²SCAN+rVV10 single point, 4 runs (3 atoms): from 5 s (8×8×8 k-mesh, light settings) to 12 s (8×8×8 k-mesh, spin-polarised, light settings) on 4 vCPUs (AMD EPYC), summing to 33 s.", "r²SCAN+rVV10 relaxation (3 atoms, 576 k-points, 6 steps): 14 s on 4 vCPUs (AMD EPYC).", "r²SCAN+rVV10 relaxation (3 atoms, 15×15×15 k-mesh, 6 steps): 13 s on 16 vCPUs (AMD EPYC).", "r²SCAN+rVV10 single point with band energies (3 atoms, 9×9×9 k-mesh, bands at 236 k-points): 10 s on 4 vCPUs (AMD EPYC).", "r²SCAN+rVV10 single point with density of states (3 atoms, 13×13×13 k-mesh): 17 s on 4 vCPUs (AMD EPYC).", "r²SCAN+rVV10+SOC single point with density of states (3 atoms, 13×13×13 k-mesh): 15 s on 16 vCPUs (AMD EPYC).", "Together these used 13 vCPU-minutes."]}}